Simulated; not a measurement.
{"fragment": "CNH", "formula": "CHN", "face": "Rh(111)", "about": "Part of a network of reactions for the thermal atomic layer deposition of Rh on itself. The slab was cut from the crystal at rev-vdW-DF2's lattice (a = 3.811 Å), and is 6.6 Å thick, with its lowest 50% of atoms held. In rev-vdW-DF2's tests of this slab with Cl, CO and an adatom, a finer k-mesh than the energies' moved an energy of adsorption by up to 0.01 eV (0.6%), a wider cell (where the site was the same) by 0.04 eV (2.1%), and more held layers by 0.06 eV (3.0%), where the percentages are of those energies' mean size. The clean slab has no moment in rev-vdW-DF2, but r²SCAN+rVV10 has a magnetic state that is 3 meV an atom lower, which isn't used.", "method": "Plane-wave PAW DFT. rev-vdW-DF2 made the structures and vibrations, from starts that learned potentials proposed, and r²SCAN+rVV10, optB88-vdW and RPBE are single points on those structures. optB88-vdW is close kin to rev-vdW-DF2, so their agreement shows little, and RPBE has no dispersion, so it binds large fragments too weakly. A star marks what is adsorbed. Each fragment is alone in its cell on a clean face, where a film that grows is crowded and rough. Energies are electronic, with no zero-point energy unless they say so. The slab is Rh64, with its lowest 32 atoms held, in a cell of 1.01 nm² by 22.5 Å, with a dipole correction. Its k-mesh is 2×2 shifted for structures and 3×3 shifted for energies, which are extrapolated from a Gaussian smearing of 0.2 eV. Each energy had a search for lower electronic states. rev-vdW-DF2's also tested for a magnet, and the other methods have spin only where it found one. Free molecules and solids were relaxed in rev-vdW-DF2 too, in cells and meshes of their own, and each method has one cutoff for them and the slab. Atoms count as bonded within 1.22 times the sum of their covalent radii plus 0.1 Å, and hollows of different stacking aren't told apart. Wavenumbers are with the slab held still, so by the reduced mass the stretch of a bond to one of its atoms is too low, by up to about half where that atom is much the lighter.", "search": "The learned potential PET-MAD relaxed 40 starts, which were made by docking it at random sites. It then tried 16 changes to the lowest. Another learned potential relaxed 96 more starts. DFT relaxed 5 of the proposed structures.", "known_errors": ["Against 9 binding energies of H, O and small molecules on Ru, Rh and Ir, derived from measurements, the mean absolute error was 0.33 eV (29% of the mean size) in rev-vdW-DF2, 0.49 (43%) in r²SCAN+rVV10, 0.33 (29%) in optB88-vdW and 0.29 (25%) in RPBE. In rev-vdW-DF2, all of them were too strong. RPBE's error is mostly that of NH₃ and two alkanes, which it binds too weakly or not at all. In rev-vdW-DF2, 7 differences between them of over 0.2 eV (0.61 on average) were 25% off, and 100% had the right sign. So rev-vdW-DF2 missed our pass mark (0.2 eV and 25%, with differences under 50% off and 85% right in sign). Trends between faces are barely tested. No measured case had a halogen, a precursor or a large ligand, or was on Mo or a compound.", "A random 75 early fragments were searched again, about three times as hard and from another seed. In rev-vdW-DF2 that found a state over 0.1 eV lower (3% of a mean formation energy) in 6 of them, by at most 0.8 eV. The larger ones among them had had about 50 to 65 starts on PET-MAD, where later ones have 112."], "formation_energy_eV": {"reaction": "CH4(g) + NH3(g) → CNH* + 3 H2(g)", "rev-vdW-DF2": 1.48, "r²SCAN+rVV10": 1.65, "optB88-vdW": 1.48, "RPBE": 2.09, "range": "0.61 eV, 36% of their mean size (0.17 eV without RPBE)", "signs": "agree"}, "in_rev-vdW-DF2": {"bonded": "C to 3 Rh", "bonds_to_the_slab_Å": {"C1–Rh(s)": [2.04, 2.04, 2.11]}, "own_bonds_Å": {"C1–N2": 1.25, "N2–H3": 1.02}, "bader_charge_e": -0.27, "bader_charges_e": {"C1": 0.48, "N2": -1.17, "H3": 0.42}, "work_function_eV": {"clean": 5.43, "with_it": 5.22}, "d_band_centre_of_the_bonded_atoms_when_clean_eV": -1.77, "largest_move_of_a_slab_atom_Å": 0.09, "wavenumbers_cm-1": "102 141 171 301 342 351 740 1615 3422", "poses_and_their_eV_above_it_on_the_structures_mesh": [["C to 3 Rh", 0.0], ["C to 3 Rh; N to 1 Rh", 0.04], ["C to 3 Rh", 0.06], ["C to 3 Rh; N to 1 Rh", 0.1]], "structure_Å": "C1 0.00 0.00 1.39; N2 -0.09 -0.16 2.62; H3 -0.37 0.56 3.28; Rh(s) -1.42 -0.82 0.06; Rh(s) 1.34 -0.82 0.08; Rh(s) -0.05 1.57 0.08"}, "run_times": ["a search for a fragment's poses with the learned potential PET-MAD (67 atoms): 132 s on 16 vCPUs (AMD EPYC).", "relaxations with a learned potential, and not DFT (67 atoms): 14 s on one shared H100.", "rev-vdW-DF2 relaxation of a slab, 6 runs (64 to 67 atoms): 27 to 178 s each on 16 vCPUs (AMD EPYC).", "rev-vdW-DF2 single point on a slab, with a search for lower electronic states, 4 runs (64 to 67 atoms): 21 to 396 s each on 16 vCPUs (AMD EPYC).", "r²SCAN+rVV10 single point on a slab, with a search for lower electronic states, 2 runs (64 to 67 atoms): 103 to 161 s each on 16 vCPUs (AMD EPYC).", "optB88-vdW single point on a slab, with a search for lower electronic states, 2 runs (64 to 67 atoms): 43 to 62 s each on 16 vCPUs (AMD EPYC).", "RPBE single point on a slab, with a search for lower electronic states, 2 runs (64 to 67 atoms): 26 to 53 s each on 16 vCPUs (AMD EPYC).", "rev-vdW-DF2 force constants of an adsorbate by finite differences in the DFT code (67 atoms): 356 s on 16 vCPUs (AMD EPYC)."]}